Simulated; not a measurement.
{"material": "amorphous SiO₂/largely crystalline HfO₂ with an oxide layer of 50% B and 50% Sr", "family": "dipole layers between amorphous silica and largely crystalline hafnia", "design": {"dopant": "B", "codopant": "Sr", "share": 50}, "added_cations_1e14_per_cm2": {"B": 3.63, "Sr": 3.63}, "method": "Learned potentials made this structure. NEP89 quenched the two films, and PET-MAD relaxed them, and then, with every mass set to 25 u, melted the middle of the stack at 5000 K, held it at 3200 K for 4.5 ps, cooled it to 1400 K in 9 ps and then to 100 K, and relaxed it. r²SCAN at 500 eV (PAW, Γ point, dipole correction) then relaxed it for up to 12 steps, towards 0.12 eV/Å. Atoms tagged 0 stayed where the potentials put them, and those tagged 2 moved as one body. The undoped stacks' and crystalline oxides' values were calculated beforehand in the DFT code, with the same PAW files. A threshold shift is the vacuum step of a blank, which is the same stack with a layer of HfO₂, less this stack's.", "check_against_measurements": "This method missed its check: for six elements, differences between mean shifts were 0.32 V off, where 0.25 was allowed and predicting no change gives 0.44. That supports a large change's direction, and not its size. The other quantities are unchecked. No measured shift was compared for B. Measured with Sr alone, in other stacks: the most negative of five caps of unknown dose (Kirsch et al., Applied Physics Letters, 2008), whose shifts were 0.25 to 0.6 V in size (Sivasubramani et al., VLSI Symposium 2007).", "limits": "There is no silicon channel, gate metal or fixed charge, and the layer was put at the interface by hand. The potentials have no explicit long-range electrostatics. PET-MAD's energies favour large dipoles more than r²SCAN's do, so it probably exaggerates differences between layers. The slab's free faces can set its gap. The melt's height is fixed by an assumed volume for each oxide, which the added thickness mostly repeats.", "note": "This is one small glass. Its step scatters from glass to glass by 0.6 to 1.2 V, depending on the layer, so only the mean of many is a prediction. A state's shares are as the DFT code divides it among the atoms, and another division would give other shares.", "zero_of_the_shifts": "The blank only adds HfO₂ to HfO₂, which should shift nothing, yet its vacuum step lies 0.26 ± 0.05 V from that of the stack with no layer, for an unknown cause. So the zero of these shifts is unsure by about that much, and those from the blank were mostly more negative than the measured ones.", "threshold_shift_of_all_cells_V": {"mean": -0.779, "standard_error": 0.09, "cells": 127, "mean_from_the_stack_with_no_layer": -0.516}, "r2SCAN": {"vacuum_step_hafnia_less_silica_eV": 0.179, "slab_gap_eV": 3.665, "highest_filled_state_shares": {"O": 0.95, "Si": 0.0, "Hf": 0.04, "B": 0.0, "Sr": 0.0}, "lowest_empty_state_shares": {"O": 0.66, "Si": 0.3, "Hf": 0.01, "B": 0.0, "Sr": 0.03}, "threshold_shift_V": -1.772, "largest_force_left_eV_per_angstrom": 0.086, "dopants": {"B": {"effective_coordination_number": 2.98, "oxygen_bond_angstrom": 1.373, "share_of_its_oxygens_on_Si": 0.08, "share_of_its_oxygens_on_Hf": 0.92}, "Sr": {"effective_coordination_number": 5.24, "oxygen_bond_angstrom": 2.524, "share_of_its_oxygens_on_Si": 0.42, "share_of_its_oxygens_on_Hf": 0.68}}, "Si_O_Si_bridges": 45, "oxygens_on_one_Si": 6, "O_O_bonds": 0}, "structure_from_the_learned_potentials": {"cell_angstrom": [10.5, 10.5, 29.0], "elements": "O O O Si O O Si O O Si Si Si O O Si Si O Si O Si O Si Si Si O O Si O Si O O O Si Si O O Si O O Si O O Si O O O O O O O O O O Si O Si Si O O Si O O O O O O O O Si O O O O O O O Hf Hf Hf Hf Hf Hf O Hf O Hf O O O O Hf O Hf O O O Hf O O Hf O O O O O O Hf Hf O O O O Hf Hf O O O O O O O O O O Hf O O O O O Hf Hf Hf Hf O Hf O Hf O O O O O Hf O O B Sr O O O O Sr B Sr O O B O O Sr B", "tags": "100100001000001110111101111100100010100001000010111100110001100001110101211222212111111212221122221122111111212121212111212221212211222212121221111111111111111111", "positions_angstrom": [[1.844, 10.219, 13.064], [1.394, 6.51, 7.522], [8.62, 4.161, 5.265], [0.709, 6.854, 11.29], [8.257, 10.079, 8.804], [5.277, 7.773, 5.736], [3.845, 8.242, 6.304], [9.301, 0.424, 6.703], [4.728, 8.403, 10.195], [4.896, 7.31, 9.015], [1.675, 0.043, 8.89], [8.517, 4.153, 8.393], [9.757, 8.275, 7.436], [2.667, 0.768, 7.853], [7.936, 10.177, 10.378], [7.518, 2.494, 11.184], [6.498, 2.555, 9.772], [6.628, 7.547, 6.59], [4.407, 5.988, 9.818], [2.673, 0.36, 11.841], [3.74, 2.313, 9.819], [6.488, 8.215, 14.028], [4.367, 3.67, 6.307], [5.253, 9.339, 11.376], [8.61, 8.988, 11.223], [0.152, 5.36, 11.64], [10.08, 4.13, 10.773], [0.021, 7.812, 12.418], [2.022, 5.938, 6.139], [6.277, 7.185, 8.157], [6.355, 10.207, 10.622], [3.202, 4.806, 6.173], [3.911, 0.792, 6.843], [8.727, 9.536, 7.354], [8.355, 1.089, 11.028], [3.847, 7.892, 7.908], [9.166, 8.697, 12.742], [3.892, 2.138, 5.885], [4.679, 3.568, 7.897], [0.535, 7.675, 8.242], [0.061, 2.708, 6.433], [0.928, 3.314, 10.208], [7.195, 4.681, 5.935], [7.486, 8.92, 6.522], [1.434, 8.998, 8.486], [0.747, 5.16, 5.423], [9.361, 9.99, 13.636], [3.81, 9.864, 6.062], [0.224, 7.163, 9.767], [6.67, 3.002, 12.394], [5.718, 8.42, 12.6], [2.312, 1.956, 11.958], [7.202, 4.192, 7.473], [10.064, 4.243, 6.084], [9.107, 3.205, 11.685], [3.677, 5.844, 11.306], [5.148, 2.332, 8.825], [7.341, 6.294, 5.874], [0.371, 0.977, 8.689], [2.523, 3.005, 10.689], [2.041, 10.427, 10.439], [2.702, 7.331, 5.55], [9.688, 4.899, 7.536], [8.979, 2.593, 8.509], [5.714, 4.137, 5.457], [2.343, 6.872, 11.481], [3.002, 4.386, 11.269], [8.83, 4.759, 9.847], [9.943, 1.676, 7.558], [4.605, 5.921, 12.584], [5.21, 1.019, 7.838], [4.197, 10.424, 11.937], [9.962, 0.833, 23.735], [9.762, 8.352, 19.722], [4.693, 1.579, 19.268], [1.213, 3.226, 21.72], [2.965, 4.643, 22.201], [1.212, 1.98, 23.307], [8.218, 7.225, 23.31], [7.84, 7.997, 19.415], [6.464, 4.644, 22.2], [8.314, 4.057, 19.319], [4.315, 7.17, 17.371], [6.366, 0.717, 18.626], [9.189, 4.123, 17.337], [1.553, 1.582, 16.664], [3.27, 9.404, 14.831], [8.224, 8.474, 21.728], [2.362, 5.516, 16.061], [1.214, 5.754, 21.92], [9.965, 9.889, 22.213], [1.216, 8.475, 21.727], [1.093, 3.03, 19.656], [7.373, 8.166, 17.453], [9.968, 8.522, 23.69], [2.964, 8.523, 23.683], [8.214, 1.978, 23.305], [2.962, 3.276, 23.676], [5.946, 7.068, 19.42], [6.264, 6.413, 17.391], [9.963, 3.274, 23.681], [4.713, 0.505, 21.917], [3.464, 1.337, 16.228], [5.92, 6.994, 14.93], [6.402, 9.574, 20.013], [8.42, 0.21, 18.632], [4.541, 8.429, 19.428], [0.589, 4.646, 16.345], [4.716, 5.758, 21.912], [3.028, 7.056, 19.655], [6.461, 3.275, 23.671], [2.947, 4.22, 19.887], [2.962, 9.892, 22.21], [3.078, 5.692, 18.035], [2.969, 6.081, 23.729], [6.514, 4.557, 20.214], [8.216, 0.501, 21.921], [0.999, 6.244, 18.135], [1.573, 9.341, 18.375], [10.178, 4.462, 20.103], [2.963, 0.835, 23.732], [8.025, 7.77, 13.547], [1.212, 0.503, 21.922], [4.711, 3.231, 21.717], [6.463, 9.892, 22.209], [3.01, 9.888, 20.109], [6.465, 6.081, 23.728], [1.525, 3.487, 17.752], [8.22, 3.226, 21.719], [8.216, 5.754, 21.917], [4.787, 10.4, 16.06], [4.984, 3.448, 19.534], [4.712, 1.981, 23.301], [4.717, 7.227, 23.307], [9.964, 6.079, 23.733], [9.965, 4.641, 22.205], [1.862, 1.16, 18.88], [1.216, 7.226, 23.312], [4.867, 4.709, 17.934], [6.466, 8.523, 23.681], [9.763, 2.105, 19.295], [4.715, 8.48, 21.725], [6.461, 0.834, 23.73], [1.077, 7.722, 19.448], [6.428, 0.86, 16.652], [7.199, 4.979, 16.219], [8.538, 4.77, 16.289], [6.894, 5.062, 13.593], [6.972, 2.641, 18.793], [10.116, 1.0, 17.211], [8.033, 6.018, 18.725], [6.319, 9.581, 14.829], [8.479, 9.95, 16.099], [9.438, 1.093, 18.395], [10.489, 1.582, 13.369], [0.833, 2.944, 15.325], [4.789, 9.738, 17.902], [2.157, 10.337, 19.12], [1.216, 0.124, 15.253], [9.396, 5.181, 15.284], [3.508, 6.958, 14.524], [2.142, 10.06, 14.448]]}, "structure_after_r2SCAN": {"cell_angstrom": [10.5, 10.5, 29.0], "elements": "O O O Si O O Si O O Si Si Si O O Si Si O Si O Si O Si Si Si O O Si O Si O O O Si Si O O Si O O Si O O Si O O O O O O O O O O Si O Si Si O O Si O O O O O O O O Si O O O O O O O Hf Hf Hf Hf Hf Hf O Hf O Hf O O O O Hf O Hf O O O Hf O O Hf O O O O O O Hf Hf O O O O Hf Hf O O O O O O O O O O Hf O O O O O Hf Hf Hf Hf O Hf O Hf O O O O O Hf O O B Sr O O O O Sr B Sr O O B O O Sr B", "tags": "100100001000001110111101111100100010100001000010111100110001100001110101211222212111111212221122221122111111212121212111212221212211222212121221111111111111111111", "positions_angstrom": [[1.811, 10.185, 12.955], [1.394, 6.51, 7.522], [8.62, 4.161, 5.265], [0.733, 6.834, 11.276], [8.257, 10.079, 8.804], [5.277, 7.773, 5.736], [3.845, 8.242, 6.304], [9.301, 0.424, 6.703], [4.736, 8.453, 10.139], [4.896, 7.31, 9.015], [1.675, 0.043, 8.89], [8.517, 4.153, 8.393], [9.757, 8.275, 7.436], [2.667, 0.768, 7.853], [7.986, 10.161, 10.381], [7.51, 2.438, 11.194], [6.499, 2.556, 9.768], [6.628, 7.547, 6.59], [4.43, 5.991, 9.813], [2.698, 0.368, 11.813], [3.735, 2.309, 9.797], [6.535, 8.247, 13.937], [4.367, 3.67, 6.307], [5.268, 9.333, 11.36], [8.71, 8.956, 11.143], [0.175, 5.342, 11.626], [10.055, 4.136, 10.764], [0.074, 7.792, 12.409], [2.022, 5.938, 6.139], [6.277, 7.185, 8.157], [6.419, 10.196, 10.684], [3.202, 4.806, 6.173], [3.911, 0.792, 6.843], [8.727, 9.536, 7.354], [8.424, 1.086, 10.98], [3.847, 7.892, 7.908], [9.226, 8.696, 12.683], [3.892, 2.138, 5.885], [4.679, 3.568, 7.897], [0.535, 7.675, 8.242], [0.061, 2.708, 6.433], [0.891, 3.282, 10.214], [7.195, 4.681, 5.935], [7.486, 8.92, 6.522], [1.434, 8.998, 8.486], [0.747, 5.16, 5.423], [9.42, 10.018, 13.522], [3.81, 9.864, 6.062], [0.236, 7.143, 9.755], [6.644, 2.815, 12.431], [5.682, 8.332, 12.534], [2.346, 1.962, 11.94], [7.202, 4.192, 7.473], [10.064, 4.243, 6.084], [9.038, 3.24, 11.653], [3.676, 5.824, 11.287], [5.148, 2.332, 8.825], [7.341, 6.294, 5.874], [0.371, 0.977, 8.689], [2.507, 2.996, 10.662], [2.085, 10.437, 10.41], [2.702, 7.331, 5.55], [9.688, 4.899, 7.536], [8.979, 2.593, 8.509], [5.714, 4.137, 5.457], [2.367, 6.871, 11.442], [2.969, 4.393, 11.192], [8.83, 4.792, 9.827], [9.943, 1.676, 7.558], [4.602, 5.856, 12.56], [5.21, 1.019, 7.838], [4.224, 10.434, 11.915], [9.929, 1.007, 23.417], [9.757, 8.664, 19.436], [4.672, 1.76, 18.948], [1.18, 3.4, 21.401], [2.932, 4.817, 21.882], [1.179, 2.154, 22.989], [8.185, 7.399, 22.992], [7.85, 8.14, 19.154], [6.432, 4.818, 21.882], [8.282, 4.233, 19.062], [4.272, 7.349, 17.097], [6.363, 0.914, 18.328], [9.218, 4.295, 17.109], [1.601, 1.812, 16.416], [3.27, 9.53, 14.718], [8.191, 8.648, 21.409], [2.274, 5.746, 15.788], [1.181, 5.928, 21.602], [9.932, 10.063, 21.895], [1.183, 8.649, 21.409], [1.058, 3.262, 19.36], [7.374, 8.334, 17.199], [9.935, 8.695, 23.371], [2.931, 8.697, 23.365], [8.181, 2.152, 22.987], [2.929, 3.45, 23.357], [5.92, 7.254, 19.133], [6.228, 6.573, 17.142], [9.93, 3.448, 23.362], [4.68, 0.679, 21.598], [3.483, 1.56, 15.873], [5.974, 7.055, 14.869], [6.385, 9.762, 19.702], [8.415, 0.461, 18.298], [4.533, 8.623, 19.125], [0.54, 4.817, 16.022], [4.683, 5.932, 21.594], [2.996, 7.271, 19.368], [6.428, 3.448, 23.353], [2.913, 4.43, 19.591], [2.929, 10.065, 21.891], [2.996, 5.888, 17.785], [2.936, 6.254, 23.41], [6.47, 4.758, 19.896], [8.183, 0.675, 21.603], [0.951, 6.523, 17.873], [1.537, 9.609, 17.989], [10.154, 4.673, 19.801], [2.93, 1.009, 23.413], [8.058, 7.816, 13.463], [1.178, 0.677, 21.604], [4.678, 3.405, 21.398], [6.43, 10.066, 21.89], [2.94, 10.051, 19.775], [6.432, 6.255, 23.409], [1.528, 3.743, 17.455], [8.187, 3.4, 21.401], [8.183, 5.928, 21.598], [4.824, 10.621, 15.773], [4.953, 3.632, 19.218], [4.679, 2.155, 22.983], [4.684, 7.401, 22.988], [9.931, 6.253, 23.414], [9.932, 4.815, 21.886], [1.866, 1.4, 18.581], [1.182, 7.4, 22.993], [4.784, 4.887, 17.622], [6.434, 8.697, 23.362], [9.753, 2.314, 19.015], [4.682, 8.654, 21.406], [6.428, 1.008, 23.411], [1.075, 8.015, 19.148], [6.448, 1.083, 16.349], [7.153, 5.017, 16.089], [8.498, 4.854, 16.068], [6.718, 4.92, 13.613], [6.944, 2.833, 18.5], [10.106, 1.293, 16.886], [8.038, 6.202, 18.467], [6.348, 9.672, 14.616], [8.518, 10.093, 15.919], [9.432, 1.344, 18.075], [10.466, 1.634, 13.271], [0.867, 3.126, 15.029], [4.785, 9.942, 17.587], [2.127, 10.56, 18.781], [1.218, 0.28, 15.098], [9.271, 5.218, 14.979], [3.547, 7.131, 14.421], [2.128, 10.148, 14.341]]}, "run_times": ["melt and quench of 2 cells with the learned potential PET-MAD, 64 runs (162 atoms): 2,868 to 6,389 s each on 4 vCPUs (AMD EPYC).", "r²SCAN relaxation, 128 runs (162 atoms): 114 to 1,656 s each on 16 vCPUs (AMD EPYC, Intel Xeon).", "HSE06 single point, 4 runs (162 atoms): 556 to 766 s each on 16 vCPUs (AMD EPYC, Intel Xeon)."]}